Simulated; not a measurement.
{"formula": "EuZn2PN4", "space_group": "I-42m", "property": "magnetic ground state among collinear orders", "method": {"name": "r²SCAN", "program": "dft", "known_error": "On compounds whose moments are Eu's in our tests, it told rightly whether a magnet has a net moment or is an antiferromagnet in 40 of 65, gave a net moment to 25 of the 51 antiferromagnets, and gave moments to all 6 that have no magnetic order. Its competing phases and elements may have used any of our builds. Put on one zero, their energies agreed within 0.13 meV per atom in nine of ten, but about one magnetic run in fifty ended in another state."}, "notes": ["The moments are spins alone, and a site's is that within a sphere whose radius is about 0.4 of its atom's shortest bond.", "The polarisation is averaged over about 0.1 eV.", "r²SCAN can make the volume of a compound of divalent Eu 5% too small. It also binds trivalent Eu too weakly, by about 0.6 eV for each Eu atom beyond its usual error, in our test against measurement.", "r²SCAN can choose the wrong magnetic order in a metal."], "caution": "Some of these results are doubtful; see the notes after them.", "values": {"magnetic_order": "ferromagnetic", "kind_of_order_is_decided_in_this_method": true, "net_moment_μB_per_formula_unit": 6.0, "magnetisation_T": 0.76, "site_moments_μB": {"Eu": 6.24, "N": -0.08}, "spin_polarisation_at_fermi_level_percent": 99, "whole_band_gap_of_the_insulating_spin_eV": 2.81, "list_of_orders": [{"order": "parallel spins", "energy_meV_per_magnetic_atom": 0}, {"order": "spins opposed in 1/4 of the Eu–Eu pairs at 5.04 Å, half at 5.15 Å and none at 6.98 Å", "energy_meV_per_magnetic_atom": 15.6}, {"order": "spins opposed in half of the Eu–Eu pairs at 5.04 Å, all at 5.15 Å and none at 6.98 Å", "energy_meV_per_magnetic_atom": 17.6}, {"order": "spins opposed in half of the Eu–Eu pairs at 5.04 Å, all at 5.15 Å and all at 6.98 Å", "energy_meV_per_magnetic_atom": 20}, {"order": "spins opposed in all of the Eu–Eu pairs at 5.04 Å, none at 5.15 Å and none at 6.98 Å", "energy_meV_per_magnetic_atom": 28}]}, "structure": {"cell": {"a": 5.149, "c": 6.976}, "sites": [["Eu", "2a", 0, 0, 0], ["Zn", "4d", 0, 0.5, 0.25], ["P", "2b", 0, 0, 0.5], ["N", "8i", 0.1883, 0.1883, 0.3681]], "relaxed_in": "r²SCAN", "starting_structure": "a guess, made by putting other elements into another crystal's structure, and relaxing or resizing it with learned potentials"}, "ground_state": {"method": "r²SCAN", "program": "dft", "energy_above_hull_meV_per_atom": 0}, "notes_on_the_results": {"notes": ["By their coarse meshes of k-points, the list's energies can be several meV off.", "Its Eu has a moment of about 6 μB, which marks it as trivalent, or nearly so. The real trivalent ion has no moment in its ground state, since its orbital moment, which is left out here, cancels its spin. r²SCAN also puts its one empty majority-spin 4f level at or just above the Fermi level, which closes any real gap or makes it far too narrow.", "The pairs that N bridges at over 140° are Eu–N–Eu at 5.04 Å (140°).", "This is the lowest state found from six collinear starts. The list's distances and energies, per Eu, are from rougher runs with fewer k-points, on the structure relaxed from parallel spins. With the two compared states relaxed and with the full k-points, the best other state of short period (spins opposed in half of the pairs at 5.04 Å, all at 5.15 Å and none at 6.98 Å) lies 12.0 meV per Eu higher. An order that turns over less often, as with two layers up and two down, or unevenly, as with one spin in four, lies closer to parallel spins, at +8.2 meV per Eu with the full k-points, but isn't counted as the best other state. The list leaves out further states, from +24 up.", "In its magnetic order, a distortion strains the crystal by up to 0.2%, which is averaged out in the structure that is given.", "It is a half-metal, with its gap in the minority spin. r²SCAN puts europium's filled 4f states too high, which often closes a gap, and then makes its magnetic order and spin polarisation unreliable. In that functional the crystal's electrons nearly fill whole bands, so the real one may well be a semiconductor.", "The search for the ground state has two passes, and its times and messages cover both. That descent is used where it ends clearly lower. The competing phases had no such descent, so a magnetic one may have a lower state too, which would raise the crystal against it. Other runs, those with parallel spins too, may have ended in higher fillings of the orbitals with no warning, so the differences between the magnetic orders can be off either way.", "The filling of the orbitals can lower the symmetry, and so split sites and k-points that would be equivalent. The space group, polarity and names of k-points here are those of the structure with any slight distortion averaged out. To within 0.01 Å, the relaxed atoms themselves have the space group I222."]}}